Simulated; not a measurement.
{"formula": "LaCo4B4", "space_group": "P4_2/n", "property": "electric field gradients and quadrupole couplings", "method": {"name": "r²SCAN", "program": "dft", "known_error": "In our tests on 74 crystals, 83 quadrupole couplings of various elements lay typically 10% from the measured ones, and within 25% four times in five, though small ones can be far off."}, "notes": ["The gradients are for atoms at rest. Vzz is the tensor's principal value of largest size. A coupling is the size of eQVzz/h, for the isotope's tabulated quadrupole moment Q (Stone, IAEA, INDC(NDS)-0833, 2021).", "The remaining notes are on the crystal's structure and ground state.", "r²SCAN puts the magnetic metals Cr, Fe and Co too low in energy beside many of their compounds, so one that has been made can seem unstable, most of all where that element is among its competing phases."], "caution": "Some of these results are doubtful; see the notes after them.", "values": {"sites": {"La": {"Vzz_1e21_V_per_m2": 23.4, "asymmetry": 0.0, "isotope": "139La", "quadrupole_coupling_size_MHz": 117, "highest_NQR_line_MHz": 25.0}, "Co": {"Vzz_1e21_V_per_m2": -2.63, "asymmetry": 0.69, "isotope": "59Co", "quadrupole_coupling_size_MHz": 26.7, "highest_NQR_line_MHz": 5.43}, "B": {"Vzz_1e21_V_per_m2": 1.14, "asymmetry": 0.58, "Vzz_axis": "at right angles to c", "isotope": "11B", "quadrupole_coupling_size_MHz": 1.11, "highest_NQR_line_MHz": 0.587}}}, "structure": {"origin_choice": 2, "cell": {"a": 7.09, "c": 3.765}, "sites": [["La", "2a", 0.25, 0.25, 0.25], ["Co", "8g", 0.1082, 0.6347, 0.1448], ["B", "8g", 0.0468, 0.911, 0.147]], "relaxed_in": "r²SCAN", "starting_structure": "a calculated one from the Materials Project"}, "ground_state": {"method": "r²SCAN", "program": "dft", "energy_above_hull_meV_per_atom": 24, "magnetic_order": "none"}, "notes_on_the_results": {"notes": ["By Löwdin's projections, B's p orbital along the axis of Vzz holds 0.80 electrons, and the two across it 0.93 each on average. These counts move charge from anions to cations, so they compare only between sites with like neighbours, and to about 0.03 electron. In our tests an imbalance of under 0.2 electron followed the gradient poorly.", "At La and Co, a coarser mesh of k-points may change the gradient by up to a quarter, or by 0.04 × 10²¹ V/m² where it is small."]}, "run_times": {"this_property": ["r²SCAN single point with electric field gradients, 2 runs (18 atoms): 9 s (450 k-points) and 16 s (980 k-points) on 16 vCPUs (AMD EPYC).", "r²SCAN single point (18 atoms, 450 k-points): 11 s on 16 vCPUs (AMD EPYC).", "Together these used 9.6 vCPU-minutes."]}}